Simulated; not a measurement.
{"formula": "KLuZnS3", "space_group": "Cmcm", "property": "effective masses", "method": {"name": "r²SCAN without spin–orbit coupling or phonons, as the bare bands' conductivity masses, averaged over each edge's carriers at 300 K", "program": "The DFT code and BoltzTraP2 26.3.1", "known_error": "In our tests against HSE06 with spin–orbit coupling, r²SCAN's mean masses were 8% off for the electrons of 12 semiconductors and 13% off for the holes of nine, which were mostly too light."}, "notes": ["A carrier's mass is the harmonic mean over directions.", "The distance to the next band is the least at one k-point, among the states within 0.1 eV of the edge.", "Coordinates of k are in the reciprocal axes of the conventional cell.", "The remaining notes are on the crystal's structure and ground state.", "The gap in r²SCAN is typically 20 to 30% too narrow, by our tests."], "values": {"electron_mass_mₑ": 0.61, "electron_masses_by_direction_mₑ": {"along a": 0.29, "along c": 1.3, "along b": 1.4}, "electron_density_of_states_mass_mₑ": 0.77, "effective_density_of_conduction_states_at_300_K_per_cm3": 1.7e+19, "conduction_bottom_at": "zone-boundary point k = (0, 1, 0)", "distance_to_the_next_conduction_band_eV": 0.31, "hole_mass_mₑ": 0.83, "hole_masses_by_direction_mₑ": {"along a": 0.33, "along c": 2.5, "along b": 4.9}, "hole_density_of_states_mass_mₑ": 1.4, "effective_density_of_valence_states_at_300_K_per_cm3": 4.4e+19, "valence_top_at": "Γ", "distance_to_the_next_valence_band_eV": 0.03}, "structure": {"cell": {"a": 3.909, "b": 14.151, "c": 10.351}, "sites": [["K", "4c", 0, 0.2562, 0.25], ["Lu", "4a", 0, 0, 0], ["Zn", "4c", 0, 0.5378, 0.25], ["S", "4c", 0, 0.9389, 0.25], ["S", "8f", 0, 0.3777, 0.5612]], "relaxed_in": "r²SCAN", "starting_structure": "a calculated one from the Open Quantum Materials Database"}, "ground_state": {"method": "r²SCAN", "program": "dft", "energy_above_hull_meV_per_atom": 28, "magnetic_order": "none"}, "run_times": {"this_property": ["r²SCAN single point with band energies (12 atoms, 48 k-points, bands at 48 k-points): 28 s on 4 vCPUs (Intel Xeon).", "r²SCAN single point with band energies, 5 runs (12 atoms, 48 k-points): from 12 s (bands at 169 k-points) to 27 s (bands at 320 k-points) on 16 vCPUs, summing to 95 s.", "BoltzTraP2, band interpolation and Boltzmann transport (12 atoms, 7 bands, 696 irreducible k-points): 17 s on 4 vCPUs (AMD EPYC).", "Together these used 28 vCPU-minutes."]}}